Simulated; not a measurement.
{"fragment": "SiBrCl", "formula": "SiBrCl", "face": "tetragonal MoSi₂(110)", "about": "Part of a network of reactions for the thermal atomic layer deposition of MoSi2 on itself. The slab was cut from the crystal at rev-vdW-DF2's lattice (a = 3.215, c = 7.867 Å), and is 6.8 Å thick, with its lowest 50% of atoms held and Mo and Si outermost. In rev-vdW-DF2 its surface energy is 8% above that of the lowest face that was tried, (112), at chemical potentials midway between those of the film's equilibria with its two neighbouring solids. In rev-vdW-DF2's tests of this slab with Cl, CO and an adatom, a finer k-mesh than the energies' moved an energy of adsorption by up to 0.005 eV (0.2%), a wider cell (where the site was the same) by 0.007 eV (0.3%), and more held layers by 0.04 eV (2.1%), where the percentages are of those energies' mean size. The film is taken to be this form of the crystal, though it may grow in another, or be amorphous.", "method": "Plane-wave PAW DFT. rev-vdW-DF2 made the structures and vibrations, from starts that learned potentials proposed, and r²SCAN+rVV10, optB88-vdW and RPBE are single points on those structures. optB88-vdW is close kin to rev-vdW-DF2, so their agreement shows little, and RPBE has no dispersion, so it binds large fragments too weakly. A star marks what is adsorbed. Each fragment is alone in its cell on a clean face, where a film that grows is crowded and rough. Energies are electronic, with no zero-point energy unless they say so. The slab is Mo28Si56, with its lowest 42 atoms held, in a cell of 1.25 nm² by 25 Å, with a dipole correction. Its k-mesh is 2×2 shifted for structures and 3×3 for energies, which are extrapolated from a Gaussian smearing of 0.2 eV. Each energy had a search for lower electronic states. rev-vdW-DF2's also tested for a magnet, and the other methods have spin only where it found one. Free molecules and solids were relaxed in rev-vdW-DF2 too, in cells and meshes of their own, and each method has one cutoff for them and the slab. Atoms count as bonded within 1.22 times the sum of their covalent radii plus 0.1 Å, and hollows of different stacking aren't told apart. Wavenumbers are with the slab held still, so by the reduced mass the stretch of a bond to one of its atoms is too low, by up to about half where that atom is much the lighter.", "search": "The learned potential PET-MAD relaxed 112 starts, which were made by docking it at random sites. It then tried 64 changes to the lowest. Another learned potential relaxed 144 more starts. DFT relaxed 5 of the proposed structures.", "known_errors": ["Against 9 binding energies of H, O and small molecules on Ru, Rh and Ir, derived from measurements, the mean absolute error was 0.33 eV (29% of the mean size) in rev-vdW-DF2, 0.49 (43%) in r²SCAN+rVV10, 0.33 (29%) in optB88-vdW and 0.29 (25%) in RPBE. In rev-vdW-DF2, all of them were too strong. RPBE's error is mostly that of NH₃ and two alkanes, which it binds too weakly or not at all. In rev-vdW-DF2, 7 differences between them of over 0.2 eV (0.61 on average) were 25% off, and 100% had the right sign. So rev-vdW-DF2 missed our pass mark (0.2 eV and 25%, with differences under 50% off and 85% right in sign). Trends between faces are barely tested. No measured case had a halogen, a precursor or a large ligand, or was on Mo or a compound.", "A random 75 early fragments were searched again, about three times as hard and from another seed. In rev-vdW-DF2 that found a state over 0.1 eV lower (3% of a mean formation energy) in 6 of them, by at most 0.8 eV. The larger ones among them had had about 50 to 65 starts on PET-MAD, where later ones have 112."], "first_starts_that_became_something_else_on_PET-MAD": {"SiCl* + Br*": 30, "Br* + Cl* + Si*": 4}, "formation_energy_eV": {"reaction": "HCl(g) + SiH4(g) + HBr(g) → SiBrCl* + 3 H2(g)", "rev-vdW-DF2": -2.88, "r²SCAN+rVV10": -2.98, "optB88-vdW": -2.86, "RPBE": -1.95, "range": "1.03 eV, 39% of their mean size (0.12 eV without RPBE)", "signs": "agree"}, "in_rev-vdW-DF2": {"bonded": "Si to 2 Mo and 2 Si; Br to 1 Mo", "bonds_to_the_slab_Å": {"Si2–Si(s)": [2.27, 2.28], "Si2–Mo(s)": [2.96, 2.99], "Br3–Mo(s)": [2.77]}, "own_bonds_Å": {"Cl1–Si2": 2.1, "Si2–Br3": 2.41}, "bader_charge_e": -0.52, "bader_charges_e": {"Cl1": -0.73, "Si2": 0.76, "Br3": -0.56}, "work_function_eV": {"clean": 4.45, "with_it": 4.78}, "d_band_centre_of_the_bonded_atoms_when_clean_eV": -0.11, "largest_move_of_a_slab_atom_Å": 0.19, "wavenumbers_cm-1": "40 46 52 93 123 188 293 301 522", "poses_and_their_eV_above_it_on_the_structures_mesh": [["Si to 2 Mo and 2 Si; Br to 1 Mo", 0.0], ["Si to 1 Mo and 2 Si; Br to 1 Mo", 0.14]], "structure_Å": "Cl1 0.00 0.00 3.54; Si2 0.21 1.13 1.79; Br3 0.63 3.31 2.72; Si(s) 1.64 0.82 0.04; Si(s) -1.22 1.37 0.04; Mo(s) 0.65 3.40 -0.05; Mo(s) -0.23 -1.16 -0.08"}, "doubts": ["Some of these results are doubtful; see the notes after them."], "notes_on_the_results": {"doubts": ["In DFT 3 of its 5 starts didn't stay whole, and the lowest of those became SiCl* + Br*, so this minimum may be a high and short-lived one, whose energy is no guide to how strongly the face binds it."]}, "run_times": ["a search for a fragment's poses with the learned potential PET-MAD (87 atoms): 357 s on 16 vCPUs (AMD EPYC).", "relaxations with a learned potential, and not DFT (87 atoms): 14 s on one shared H100.", "rev-vdW-DF2 relaxation of a slab, 6 runs (84 to 87 atoms): 23 to 234 s each on 16 vCPUs (AMD EPYC, Intel Xeon).", "rev-vdW-DF2 single point on a slab, with a search for lower electronic states, 3 runs (84 to 87 atoms): 23 to 313 s each on 16 vCPUs (AMD EPYC).", "r²SCAN+rVV10 single point on a slab, with a search for lower electronic states, 2 runs (84 to 87 atoms): 89 to 131 s each on 16 vCPUs (AMD EPYC).", "optB88-vdW single point on a slab, with a search for lower electronic states, 2 runs (84 to 87 atoms): 34 to 60 s each on 16 vCPUs (AMD EPYC, Intel Xeon).", "RPBE single point on a slab, with a search for lower electronic states, 2 runs (84 to 87 atoms): 37 to 44 s each on 16 vCPUs (AMD EPYC).", "rev-vdW-DF2 force constants of an adsorbate by finite differences in the DFT code (87 atoms): 772 s on 16 vCPUs (Intel Xeon)."]}